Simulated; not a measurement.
{"formula": "Rb2PtAs2", "space_group": "Cmcm", "property": "relaxed structure and formation energy", "method": {"name": "r²SCAN+rVV10", "program": "our DFT code", "known_error": "On compounds with a large volume per atom in our tests, it missed measured formation enthalpies by 0.06 eV per atom and volumes by 1.7% on average. Its competing phases and elements may have used any of our builds. Put on one zero, their energies agreed within 0.13 meV per atom in nine of ten, but about one magnetic run in fifty ended in another state."}, "notes": ["A learned potential took the relaxation's first steps, and DFT finished it. No distortion of lower symmetry was looked for, except any that an order of spins or orbitals brings, so the crystal may be unstable against one.", "The values with spin–orbit coupling rest on a further run, with no atom moved. All the others leave it out. In our tests on six compounds, our DFT code and VASP differed by 0.01 eV per atom on average in the coupling's effect on the formation energy.", "The hull is built from a list of measured and predicted phases of these elements, in the same method. Most of those were relaxed by a learned potential and then loosely by DFT, which in a few left the potential's cell as it was.", "In our tests the cohesive energies of 22 transition metals missed by 0.4 eV per atom on average, and a compound carries its elements' errors in proportion.", "A label such as Rb1 counts that element's sites, in the structure's order.", "The formation energy is relative to bcc Rb, fcc Pt and grey As."], "caution": "Some of these results are doubtful; see the notes after them.", "structure": {"cell": {"a": 6.592, "b": 14.595, "c": 6.214}, "sites": [["Rb", "4c", 0, 0.2048, 0.25], ["Rb", "4c", 0, 0.5848, 0.25], ["Pt", "4a", 0, 0, 0], ["As", "8g", 0.1837, 0.8937, 0.25]], "relaxed_in": "r²SCAN+rVV10", "before_relaxation": {"source": "a calculated one from the Materials Project", "space_group": "Cmcm", "cell": {"a": 6.719, "b": 14.593, "c": 6.336}, "sites": [["Rb", "4c", 0, 0.205, 0.25], ["Rb", "4c", 0, 0.5844, 0.25], ["Pt", "4a", 0, 0, 0], ["As", "8g", 0.1803, 0.8954, 0.25]]}}, "values": {"formation_energy_eV_per_atom": -0.599, "energy_above_hull_meV_per_atom": 0, "cohesive_energy_eV_per_atom": 3.38, "band_gap_eV": 0.58, "gap_is_direct": false, "least_direct_gap_eV": 0.59, "density_g_per_cm3": 5.73, "volume_Å3_per_atom": 29.89, "magnetic_order": "none", "formation_energy_with_spin_orbit_eV_per_atom": -0.582, "band_gap_with_spin_orbit_eV": 0.57, "least_direct_gap_with_spin_orbit_eV": 0.6, "dimensions_of_bonding": 3, "is_polar": false, "nearest_neighbours_Å": {"As–As": 2.42, "Pt–As": 2.51, "Rb–Pt": 3.37, "Rb–As": 3.46}, "neighbours": {"Rb1": "2 Pt at 3.37 Å, 6 As (2 at 3.46 and 4 at 3.63 Å) and 4 Rb (2 at 3.73 and 2 at 4.37 Å)", "Rb2": "6 As (2 at 3.48 and 4 at 3.75 Å), 6 Rb (2 at 3.73, 2 at 3.97 and 2 at 4.37 Å) and 4 Pt at 3.85 Å", "Pt": "4 As at 2.51 Å, 2 Pt at 3.11 Å and 2 Rb at 3.37 Å", "As": "1 As at 2.42 Å, 2 Pt at 2.51 Å and 6 Rb at 3.46 to 3.75 Å"}, "lowest_mixture_of_other_formulas": [{"formula": "RbPtAs", "space_group": "P2_1/c", "share_of_atoms": 0.6, "formation_energy_eV_per_atom": -0.596, "structure_is_from": "Alexandria"}, {"formula": "RbAs", "space_group": "P2_12_12_1", "share_of_atoms": 0.4, "formation_energy_eV_per_atom": -0.577, "structure_is_from": "the Materials Project"}], "energy_above_that_mixture_meV_per_atom": -10}, "notes_on_the_results": {"notes": ["With a gap as narrow as this crystal's, r²SCAN+rVV10 can put the wrong valley lowest, as it does in Ge.", "Through its 4 As, Pt shares edges with 2 Pt. That count leaves out Rb.", "An estimate puts this formula's other structure higher. It rests on a stored DFT result in our DFT code's r²SCAN, shifted by a fit to the scale of our DFT code's r²SCAN+rVV10. Only the shift depends on a structure that a learned potential relaxed. The nearest is in space group Pnma, and is estimated to lie about 10 meV per atom higher.", "The relaxed crystal is itself among the listed phases, one from the Materials Project, and the Materials Project or the COD lists a sample in its space group.", "No moments survive from a start with parallel spins.", "The band gap is indirect, from Γ to a point near k = (0.49, 0, 0). The least direct gap lies at a point near k = (0.49, 0, 0). Here k is in the reciprocal axes of the conventional cell.", "At its size, the gap in r²SCAN+rVV10 is typically 20 to 40% too narrow, by our tests, and can be under half the real one."]}, "run_times": {"relaxation_and_ground_state": ["Our DFT code, r²SCAN+rVV10 single point, 3 runs (10 atoms): from 8 s (48 k-points) to 17 s (36 k-points, spin-polarised) on 4 vCPUs (AMD EPYC), summing to 38 s.", "Our DFT code, r²SCAN+rVV10 relaxation (10 atoms, 64 k-points, 6 steps): 9 s on 16 vCPUs (AMD EPYC).", "Our DFT code, r²SCAN+rVV10 single point with band energies, 3 runs (10 atoms, 96 k-points): from 8 s (bands at 38 k-points) to 11 s (bands at 97 k-points) on 16 vCPUs (AMD EPYC), summing to 29 s.", "Our DFT code, r²SCAN+rVV10 single point with band energies (10 atoms, 96 k-points, bands at 15 k-points): 13 s on 4 vCPUs (AMD EPYC).", "Our DFT code, r²SCAN+rVV10+SOC single point with band energies (10 atoms, 48 k-points, bands at 12 k-points): 11 s on 16 vCPUs (AMD EPYC).", "Together these used 16 vCPU-minutes."]}}